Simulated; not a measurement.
{"formula": "C18H10Cd2N4O12", "space_group": "C2/m", "property": "Bader charges", "method": {"name": "r²SCAN+rVV10, with Bader's analysis of the density", "program": "our DFT code", "known_error": "In our tests on over 100 crystals, our DFT code's and VASP's mean charges of an element differed by 0.01 e in the median, and by about 0.3 e at most, in perchlorates, where our DFT code's match a calculation with all the electrons."}, "notes": ["Sites are numbered by element in the order of the structure's list, and are given only where an element's atoms differ by 0.05 e or more.", "A Bader charge is not an oxidation state: in a salt it's usually smaller, and in an alloy it also counts how the atoms share the space.", "Our own script averages the atoms' charges, and gives any maximum of the density on a bond between two like atoms of a non-metal or metalloid to those atoms.", "The remaining notes are on the crystal's structure and ground state.", "The gap in r²SCAN+rVV10 is typically 20 to 30% too narrow, by our tests."], "structure": {"cell": {"a": 11.062, "b": 7.627, "c": 11.834, "beta": 107.58}, "sites": [["Cd", "4i", 0.0698, 0, 0.2846], ["C", "4i", 0.0689, 0, 0.0059], ["C", "4i", 0.2255, 0, 0.9169], ["C", "4i", 0.2738, 0, 0.1253], ["C", "4i", 0.3167, 0, 0.0268], ["C", "4i", 0.3516, 0, 0.4902], ["C", "8j", 0.0844, 0.4045, 0.3081], ["C", "8j", 0.1171, 0.3471, 0.4315], ["O", "4i", 0.1182, 0, 0.6562], ["O", "4i", 0.3076, 0, 0.3803], ["O", "8j", 0.0593, 0.3022, 0.2222], ["O", "8j", 0.1167, 0.1898, 0.4596], ["N", "4i", 0.1017, 0, 0.9064], ["N", "4i", 0.1505, 0, 0.1152], ["H", "4i", 0.2493, 0, 0.8346], ["H", "4i", 0.3375, 0, 0.2149], ["H", "4i", 0.4171, 0, 0.0369], ["H", "8j", 0.1161, 0.0984, 0.6026]], "relaxed_in": "r²SCAN+rVV10", "starting_structure": "a measured one from the Crystallography Open Database"}, "values": {"mean_charges_e": {"Cd": 1.4, "C": 0.75, "O": -1.21, "N": -1.29, "H": 0.34}, "charges_of_unlike_sites_e": {"C1": 1.19, "C2": 0.54, "C3": 0.56, "C4": 0.0, "C5": 0.94, "C6": 0.89, "C7": 0.87, "H1": 0.16, "H2": 0.15, "H3": 0.12, "H4": 0.63}, "mean_basin_volumes_Å3": {"Cd": 14.3, "C": 8.3, "O": 16.1, "N": 14.0, "H": 4.1}}, "ground_state": {"method": "r²SCAN+rVV10", "program": "our DFT code", "energy_above_hull_meV_per_atom": 261, "magnetic_order": "none"}, "run_times": {"this_property": ["Our DFT code, r²SCAN+rVV10 single point with Bader charges (46 atoms, 96 k-points): 42 s on 16 vCPUs (AMD EPYC)."]}}